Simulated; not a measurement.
{"formula": "Y6Ge2SiTe3", "space_group": "C2/m", "property": "orbital make-up of the electronic states", "method": {"name": "r²SCAN+rVV10, with Löwdin's projections of the states", "program": "our DFT code", "known_error": "In our tests on 61 crystals, our DFT code and VASP agreed within 0.05 eV on a centre and 1 point on a share nine times in ten, but another choice of orbitals often changes a share by 10 to 60% of itself, and typically moves a centre by 0.1 eV, or by 0.3 for an early metal's d and 0.7 for a metal's p."}, "notes": ["Our DFT code projects the states on free atoms' orbitals, made orthogonal by Löwdin's method, and our own script averages over energy, so counts and shares are approximate.", "A shell's centre is the mean energy of the middle 80% of its filled states, over all its element's atoms, and its marks are the means around their 10% and 90% points. Its count includes its share of the bonds, so a formally empty shell has one too.", "Energies are from the Fermi level, and states are counted down to −17 eV. A shell may have gaps between its marks, so its centre is a mean and needn't be a level. Weight in a distant band can pull a mark far out, and the centre too.", "Densities of states are of both spins, and are converged to about 5%, except beside narrow peaks and in dips. Those at the Fermi level are averaged over about 0.1 eV, so beside a steep edge they take in its tail.", "The rest of the states lies in shells that aren't named, such as most elements' outer s, or in no orbital, as between the atoms. Most metals' empty p shells aren't projected on, so their neighbours' counts and shares take in part of that weight.", "The d shell of Y is wide enough to take in part of the neighbours' states, so its weight in the filled states and at the Fermi level can be too high.", "These states are calculated without spin–orbit coupling, which would split Te 5p."], "values": {"filled_shells": {"Y 4d": {"electrons_per_atom": 2.0, "centre_eV": -2.37, "lower_mark_eV": null, "upper_mark_eV": -0.7}, "Ge 4s": {"electrons_per_atom": 1.4, "centre_eV": -7.79, "lower_mark_eV": -8.2, "upper_mark_eV": -6.8}, "Ge 4p": {"electrons_per_atom": 3.3, "centre_eV": -1.32, "lower_mark_eV": -2.8, "upper_mark_eV": -0.6}, "Si 3p": {"electrons_per_atom": 3.3, "centre_eV": -1.32, "lower_mark_eV": -2.7, "upper_mark_eV": -0.6}, "Te 5s": {"electrons_per_atom": 1.7, "centre_eV": -11.74, "lower_mark_eV": -12.1, "upper_mark_eV": -11.2}, "Te 5p": {"electrons_per_atom": 4.6, "centre_eV": -3.39, "lower_mark_eV": -4.5, "upper_mark_eV": -2.0}}, "states_at_the_fermi_level_per_eV_per_atom": 0.11, "mean_states_per_eV_per_atom_in_ranges_from_the_fermi_level": {"−1.5 to 0 eV": 0.68, "−0.3 to 0 eV": 0.12, "0 to 0.3 eV": 0.11, "0 to 1.5 eV": 0.26}, "shares_at_the_fermi_level_percent": {"Y 4d": 59, "Ge 4p": 18, "Te 5p": 12, "Si 3p": 8, "the rest": 3}, "states_at_the_fermi_level_per_eV_per_atom_of_its_element": {"Y 4d": 0.13, "Ge 4s": 0.0, "Ge 4p": 0.12, "Si 3p": 0.11, "Te 5s": 0.001, "Te 5p": 0.054}}, "structure": {"cell": {"a": 18.691, "b": 4.225, "c": 8.598, "beta": 104.69}, "sites": [["Y", "4i", 0.1594, 0, 0.1], ["Y", "4i", 0.1734, 0, 0.5662], ["Y", "4i", 0.4933, 0, 0.7677], ["Ge", "4i", 0.3334, 0, 0.6668], ["Si", "2a", 0, 0, 0], ["Te", "2c", 0, 0, 0.5], ["Te", "4i", 0.3332, 0, 0.1667]], "relaxed_in": "r²SCAN+rVV10", "starting_structure": "a calculated one from the Alexandria database"}, "ground_state": {"method": "r²SCAN+rVV10", "program": "our DFT code", "energy_above_hull_meV_per_atom": 6, "magnetic_order": "none"}, "notes_on_the_results": {"notes": ["Part of Y 4d lies far down, among the s bands, which pull its lower mark down to −7.4 eV, so that isn't given as a value.", "Within 1.5 eV of the Fermi level the density of states, per eV and atom and averaged over about 0.1 eV, is highest (1.20) at −1.00 eV. It stays above half of that from −1.38 to −0.53 eV. Within 1.5 eV of the Fermi level it is lowest (0.10) at −0.05 eV."]}, "run_times": {"this_property": ["Our DFT code, r²SCAN+rVV10 single point with density of states (12 atoms, 405 k-points, 2,048-point k-mesh for the density of states): 83 s on 16 vCPUs (AMD EPYC)."]}}